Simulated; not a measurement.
{"series": "Ga in diamond", "what_changes": "the dopant's concentration, and with it the shape of its ordered array", "about": "These values are gathered from the members' own records, and the series may have further members that aren't given here. A pair of members is compared in the methods that have both. The methods disagree on it if two put it in opposite orders, each by more than any stated margin, and it's otherwise too close to tell if one is within that margin. Signs are counted likewise. A percentage is null where the mean size is within the margin. Agreement between methods doesn't show that they're right.", "quantities": [{"quantity": "the lattice's mean linear strain over the dopants' density, in Å³", "methods_and_checks": ["r²SCAN in VASP 6.6.1 (our patched build): the stress of an ordered supercell, relaxed at the undoped lattice, over the host's stiffness. Against measured lattices, for 17 dopants in Si, Ge, diamond, GaAs, GaSb and two oxides, the median error in the strain over the dopants' density was 0.25 Å³, or 9%, with every sign right, which passed our check. In those oxides, Nb's in SrTiO₃ was 1% too large, and Sn's in In₂O₃ 37% too small. It has no layered host."], "members": [{"member": "0.781% of the C sites (1.4×10²¹ cm⁻³)", "note": "In HSE06, r²SCAN and LAK it has a moment. In HSE06, r²SCAN, TASK and LAK its carriers are neither clearly free nor clearly bound. In HSE06, r²SCAN, TASK and LAK a band edge isn't well defined.", "r²SCAN": 3.65}, {"member": "1.56% of the C sites (2.8×10²¹ cm⁻³)", "note": "In HSE06 it has a moment. In HSE06, r²SCAN, TASK and LAK its carriers are neither clearly free nor clearly bound. In HSE06, r²SCAN, TASK and LAK a band edge isn't well defined.", "r²SCAN": 3.63}, {"member": "3.12% of the C sites (5.5×10²¹ cm⁻³)", "note": "In HSE06, r²SCAN, TASK and LAK its carriers are neither clearly free nor clearly bound. In HSE06, r²SCAN, TASK and LAK a band edge isn't well defined.", "r²SCAN": 3.62}]}]}